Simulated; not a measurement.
{"formula": "V3GaN", "space_group": "Pm-3m", "property": "electric field gradients and quadrupole couplings", "method": {"name": "r²SCAN", "program": "dft", "known_error": "In our tests on 74 crystals, none a known magnet or with a U, 83 quadrupole couplings lay typically 10% from the measured ones, but small ones can be far off, and in four salts with nearly degenerate d orbitals Fe's Mössbauer splittings were mostly 1.6 to 3 times too large."}, "notes": ["The gradients are for atoms at rest. Vzz is the tensor's principal value of largest size. A coupling is the size of eQVzz/h, for the isotope's tabulated quadrupole moment Q (Stone, IAEA, INDC(NDS)-0833, 2021).", "The gradients are those of the magnetic state, whose order, uneven filling of the orbitals or slight distortion can give a site a gradient or an asymmetry that the structure's symmetry forbids. Where it makes a site's atoms differ, the largest is given. An NQR line leaves out the hyperfine field of that order, which would split it.", "The remaining notes are on the crystal's structure and ground state.", "r²SCAN can give a metal moments that are too large, or that the real one lacks, and can choose the wrong order."], "caution": "Some of these results are doubtful; see the notes after them.", "structure": {"cell": {"a": 3.955}, "sites": [["V", "3c", 0, 0.5, 0.5], ["Ga", "1a", 0, 0, 0], ["N", "1b", 0.5, 0.5, 0.5]], "relaxed_in": "r²SCAN", "starting_structure": "a calculated one from the Alexandria database"}, "values": {"sites": {"V": {"Vzz_1e21_V_per_m2": -9.43, "asymmetry": 0.03, "Vzz_axis": "towards a neighbouring N", "isotope": "51V", "quadrupole_coupling_size_MHz": 11.9, "highest_NQR_line_MHz": 2.54}, "Ga": {"Vzz_1e21_V_per_m2": -1.69, "asymmetry": 0.0, "isotope": "69Ga", "quadrupole_coupling_size_MHz": 6.98, "highest_NQR_line_MHz": 3.49}, "N": {"Vzz_1e21_V_per_m2": 0.37, "asymmetry": 0.0, "isotope": "14N", "quadrupole_coupling_size_MHz": 0.183, "highest_NQR_line_MHz": 0.137}}}, "ground_state": {"method": "r²SCAN", "program": "dft", "energy_above_hull_meV_per_atom": 72, "magnetic_order": "antiferromagnetic"}, "notes_on_the_results": {"notes": ["Among the atoms of V, Vzz lies along 3 different directions.", "By Löwdin's projections, V's d orbitals hold 3.89 electrons, and dxy + dx²−y² − (dxz + dyz)/2 − dz² is −0.02, with z along the axis of Vzz. These counts move charge from anions to cations, so they compare only between sites with like neighbours, and to about 0.03 electron. A positive imbalance makes Vzz more positive, but uneven p orbitals, which aren't counted, often outweigh it.", "At Ga and N, a coarser mesh of k-points may change the gradient by up to a quarter, or by 0.04 × 10²¹ V/m² where it is small.", "The remaining notes are on the crystal's structure and ground state.", "Another structure of this formula, one from the Materials Project in space group Cmcm, lies 67 meV per atom below the crystal.", "In its magnetic order, a distortion strains the crystal by up to 2.7%, which is averaged out in the structure that is given."]}, "run_times": {"this_property": ["r²SCAN single point with electric field gradients, 2 runs (10 atoms, spin-polarised): 59 s (12×12×12 k-mesh) and 91 s (15×15×15 k-mesh) on 16 vCPUs (Intel Xeon).", "r²SCAN single point (10 atoms, 9×9×9 k-mesh, spin-polarised): 33 s on 16 vCPUs (Intel Xeon).", "Together these used 49 vCPU-minutes."]}}